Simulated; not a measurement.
{"formula": "Sr3PtAl3Ge2", "space_group": "P-62m", "property": "relaxed structure and formation energy", "method": {"name": "r²SCAN", "program": "dft", "known_error": "On alloys and other crystals with few anions or none in our tests, it missed measured formation enthalpies by 0.05 eV per atom and volumes by 1.5% on average. Its competing phases and elements may have used any of our builds. Put on one zero, their energies agreed within 0.13 meV per atom in nine of ten, but about one magnetic run in fifty ended in another state."}, "notes": ["A learned potential took the relaxation's first steps, and DFT finished it. No distortion of lower symmetry was looked for, except any that an order of spins or orbitals brings, so the crystal may be unstable against one.", "The values with spin–orbit coupling rest on a further run, with no atom moved. All the others leave it out.", "The hull is built from a list of measured and predicted phases of these elements, in the same method. Most of those were relaxed by a learned potential and then loosely by DFT, which in a few left the potential's cell as it was.", "In our tests the cohesive energies of 22 transition metals missed by 0.4 eV per atom on average, and a compound carries its elements' errors in proportion.", "The states at the Fermi level are averaged over about 0.1 eV.", "The formation energy is relative to fcc Sr (ferromagnetic in r²SCAN, unlike the real metal; the moments lower that metal by about 8 meV per Sr atom), fcc Pt, fcc Al and diamond Ge.", "Our list of phases has no other structure of this formula, so none was compared."], "values": {"formation_energy_eV_per_atom": -0.657, "energy_above_hull_meV_per_atom": 119, "cohesive_energy_eV_per_atom": 3.95, "band_gap_eV": 0.0, "states_at_fermi_level_per_eV_per_atom": 0.38, "unenhanced_sommerfeld_coefficient_mJ_per_K2_per_mol_of_atoms": 0.89, "density_g_per_cm3": 5.52, "volume_Å3_per_atom": 22.85, "magnetic_order": "none", "formation_energy_with_spin_orbit_eV_per_atom": -0.653, "band_gap_with_spin_orbit_eV": 0.0, "states_at_fermi_level_with_spin_orbit_per_eV_per_atom": 0.39, "dimensions_of_bonding": 3, "is_polar": false, "nearest_neighbours_Å": {"Pt–Al": 2.77, "Al–Ge": 2.91, "Sr–Pt": 3.09}, "neighbours": {"Sr": "1 Pt at 3.09 Å, 4 Ge at 3.12 Å, 6 Al (2 at 3.41 and 4 at 3.50 Å) and 4 Sr at 3.75 Å", "Pt": "6 Al at 2.77 Å and 3 Sr at 3.09 Å", "Al": "2 Pt at 2.77 Å, 2 Al at 2.79 Å, 2 Ge at 2.91 Å and 6 Sr (2 at 3.41 and 4 at 3.50 Å)", "Ge": "3 Al at 2.91 Å and 6 Sr at 3.12 Å"}, "lowest_mixture_of_other_formulas": [{"formula": "Sr2Pt3Al8", "space_group": "P4_2/nmc", "share_of_atoms": 0.481, "formation_energy_eV_per_atom": -0.875, "structure_is_from": "OQMD"}, {"formula": "SrGe", "space_group": "Cmcm", "share_of_atoms": 0.333, "formation_energy_eV_per_atom": -0.721, "structure_is_from": "the Materials Project"}, {"formula": "Sr3Al2Ge2", "space_group": "Immm", "share_of_atoms": 0.13, "formation_energy_eV_per_atom": -0.602, "structure_is_from": "the Materials Project"}, {"formula": "Sr2Ge", "space_group": "Pnma", "share_of_atoms": 0.056, "formation_energy_eV_per_atom": -0.649, "structure_is_from": "the Materials Project"}], "energy_above_that_mixture_meV_per_atom": 119}, "structure": {"cell": {"a": 7.261, "c": 4.504}, "sites": [["Sr", "3f", 0.4255, 0, 0], ["Pt", "1a", 0, 0, 0], ["Al", "3g", 0.7785, 0, 0.5], ["Ge", "2d", "1/3", "2/3", 0.5]], "relaxed_in": "r²SCAN", "before_relaxation": {"source": "a calculated one from the Alexandria database", "space_group": "P-62m", "cell": {"a": 7.284, "c": 4.532}, "sites": [["Sr", "3f", 0.4251, 0, 0], ["Pt", "1a", 0, 0, 0], ["Al", "3g", 0.7775, 0, 0.5], ["Ge", "2d", "1/3", "2/3", 0.5]]}}, "notes_on_the_results": {"notes": ["No lower state came from starting with parallel or opposed spins."]}, "run_times": {"relaxation_and_ground_state": ["The learned potential PET-MAD, first guess at the structure, which DFT may not use (9 atoms): 13 s on 4 vCPUs (AMD EPYC).", "r²SCAN single point, 9 runs: from 10 s (9 atoms, 200 k-points, light settings) to 37 s (18 atoms, 100 k-points, spin-polarised, light settings) on 4 vCPUs (Intel Xeon), summing to 3.2 min.", "r²SCAN single point, 2 runs (18 atoms, 144 k-points, spin-polarised, light settings): 27 to 32 s each on 16 vCPUs (Intel Xeon).", "r²SCAN relaxation (9 atoms, 225 k-points, 5 steps): 25 s on 4 vCPUs (Intel Xeon).", "r²SCAN single point with band energies (9 atoms, 324 k-points, bands at 116 k-points): 17 s on 16 vCPUs (Intel Xeon).", "r²SCAN single point with density of states (9 atoms, 112 k-points, 896-point k-mesh for the density of states): 23 s on 4 vCPUs (Intel Xeon).", "r²SCAN+SOC single point with density of states (9 atoms, 112 k-points, 896-point k-mesh for the density of states): 22 s on 16 vCPUs (Intel Xeon).", "Together these used 43 vCPU-minutes."]}}